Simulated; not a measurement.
{"formula": "LuCoSi", "space_group": "Pnma", "property": "magnetic ground state among collinear orders", "method": {"name": "r²SCAN", "program": "dft", "known_error": "On metals of V to Ni other than oxides and halides in our tests, it told rightly whether a magnet has a net moment or is an antiferromagnet in 82 of 96, made strong magnets' net moments 14% too large on average, and gave moments to 13 of 22 that have no magnetic order. Its competing phases and elements may have used one too. Put on one zero, their energies agreed within 0.13 meV per atom in nine of ten, but about one magnetic run in fifty ended in another state."}, "notes": ["The moments are spins alone, and a site's is that within a sphere whose radius is about 0.4 of its atom's shortest bond.", "r²SCAN can give a metal moments that are too large, or that the real one lacks, and can choose the wrong order."], "caution": "Some of these results are doubtful; see the notes after them.", "values": {"magnetic_order": "antiferromagnetic", "kind_of_order_is_decided_in_this_method": true, "net_moment_μB_per_formula_unit": 0.0, "site_moments_μB": {"Co": [0.84, -0.84]}, "list_of_orders": [{"order": "spins opposed in half of the Co–Co pairs at 2.97 Å, 2/3 at 4.22 Å and all at 5.45 Å", "energy_meV_per_magnetic_atom": -12.2}, {"order": "spins opposed in half of the Co–Co pairs at 2.97 Å, 2/3 at 4.22 Å and none at 5.45 Å", "energy_meV_per_magnetic_atom": -11.6}, {"order": "the ground state's order (spins opposed in none of the Co–Co pairs at 2.97 Å, all at 4.22 Å and all at 5.45 Å)", "energy_meV_per_magnetic_atom": -10.2}, {"order": "spins opposed in half of the Co–Co pairs at 2.97 Å, 1/3 at 4.22 Å and all at 5.45 Å", "energy_meV_per_magnetic_atom": -8.9}, {"order": "parallel spins (0.3 μB on Co)", "energy_meV_per_magnetic_atom": 0}, {"order": "spins opposed in all of the Co–Co pairs at 2.97 Å, 2/3 at 4.22 Å and none at 5.45 Å (0.4 μB on Co)", "energy_meV_per_magnetic_atom": 0.7}]}, "structure": {"cell": {"a": 6.66, "b": 4.096, "c": 6.905}, "sites": [["Lu", "4c", 0.0131, 0.25, 0.1946], ["Co", "4c", 0.3445, 0.25, 0.9337], ["Si", "4c", 0.1992, 0.25, 0.603]], "relaxed_in": "r²SCAN", "starting_structure": "a calculated one from the Materials Project"}, "ground_state": {"method": "r²SCAN", "program": "dft", "energy_above_hull_meV_per_atom": 0}, "notes_on_the_results": {"notes": ["By their coarse meshes of k-points, the list's energies can be several meV off.", "Spins are parallel out to 4.10 Å, and opposed in all of the Co–Co pairs at 4.19 Å and in all at 4.21 Å. The spins form (100) layers 1.3 to 2.1 Å apart, two up and two down.", "This is the lowest state found from 15 collinear starts. The list's distances and energies, per Co, are from rougher runs with fewer k-points, on the structure relaxed from parallel spins. With the two compared states relaxed and with the full k-points, this state lies 19.3 meV per Co below parallel spins. The order that is lowest in the list ends 2.3 meV per Co above this one. The list leaves out further states, from −7.6 up."]}}